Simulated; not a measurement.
{"material": "amorphous Sb₃₉Ge₂₁Se₄₀", "nominal_atomic_percent": {"Ge": 21.0, "Sb": 39.0, "Se": 40.0}, "how_its_cells_were_made": "A learned potential (a NEP) cooled 6 melts of about 100 atoms (starting temperature 1200 K) at 0.7 K/ps, under 0.3 GPa, and another, PET-MAD, annealed them. VASP, in r²SCAN+rVV10 without spin, then relaxed each glass's atoms and volume at 0 K. The melts were cooled under a load, which was chosen to bring six trial glasses near their measured densities. So fast a quench leaves more disorder than a real glass has, and the composition may really crystallise or unmix.", "cell": "Number 4 of 6. One cell's values scatter about the glass's.", "atoms_in_the_cell": {"Ge": 21, "Sb": 40, "Se": 41}, "structure": {"method": "A learned potential's quench, last relaxed in r²SCAN+rVV10 by our DFT code.", "cubic_cell_side_angstrom": 14.424, "positions_angstrom": {"Ge": [[6.01, 9.39, 9.18], [4.0, 10.79, 1.52], [0.8, 7.1, 7.0], [7.23, 9.89, 13.3], [2.84, 2.72, 14.01], [9.25, 12.53, 11.7], [7.81, 9.19, 10.89], [5.85, 11.81, 12.13], [14.13, 8.44, 3.83], [3.38, 8.92, 14.37], [9.2, 13.52, 1.35], [13.4, 14.35, 11.03], [1.85, 13.37, 9.67], [8.02, 4.92, 6.99], [10.94, 14.2, 11.0], [0.01, 10.92, 0.77], [9.37, 12.24, 4.8], [1.48, 2.75, 10.61], [6.01, 8.25, 2.25], [0.21, 5.8, 8.95], [11.34, 11.55, 8.66]], "Sb": [[1.96, 9.43, 7.42], [11.99, 5.16, 9.1], [7.84, 7.17, 0.16], [8.55, 7.51, 6.62], [6.34, 12.34, 1.28], [5.73, 2.64, 2.57], [8.24, 5.45, 2.63], [11.77, 7.01, 1.05], [9.28, 5.59, 12.59], [5.37, 6.18, 13.33], [1.99, 11.35, 11.58], [1.31, 10.41, 4.78], [14.19, 12.62, 12.89], [9.37, 1.83, 13.91], [13.02, 13.4, 3.02], [11.05, 7.76, 8.14], [2.95, 3.59, 2.14], [0.78, 6.02, 3.15], [13.28, 2.52, 6.16], [12.49, 10.63, 11.68], [13.82, 12.45, 5.63], [12.79, 4.86, 4.32], [11.07, 7.91, 12.79], [5.07, 1.42, 13.41], [9.74, 7.58, 3.97], [0.82, 7.36, 11.04], [1.9, 13.93, 5.16], [4.59, 0.19, 1.57], [7.98, 1.64, 5.19], [11.74, 1.4, 3.92], [14.29, 5.84, 0.36], [5.15, 2.56, 8.05], [8.19, 3.8, 9.46], [12.82, 7.32, 5.87], [1.46, 1.09, 2.24], [13.06, 3.18, 14.36], [4.22, 7.89, 6.36], [12.86, 5.93, 11.79], [6.76, 11.6, 4.12], [5.68, 12.88, 7.71]], "Se": [[1.72, 3.96, 8.61], [2.55, 5.89, 5.89], [8.49, 6.96, 10.36], [14.1, 13.79, 8.8], [4.48, 8.53, 12.3], [10.73, 12.06, 2.78], [9.41, 11.15, 13.59], [3.8, 12.68, 13.1], [1.93, 11.93, 1.9], [2.94, 12.86, 7.48], [5.75, 13.87, 5.24], [10.65, 10.83, 6.24], [6.07, 6.33, 3.7], [6.34, 3.47, 0.16], [8.31, 9.44, 2.86], [14.15, 9.53, 9.95], [13.7, 2.66, 2.47], [5.7, 3.96, 10.18], [8.49, 1.25, 2.53], [3.65, 6.68, 0.82], [4.71, 11.25, 10.0], [13.61, 2.35, 11.1], [9.93, 14.4, 5.72], [9.62, 3.72, 5.63], [4.32, 9.55, 3.57], [5.8, 4.31, 6.23], [6.31, 10.4, 6.98], [12.7, 9.29, 2.11], [10.25, 2.03, 11.42], [2.28, 4.28, 12.27], [1.09, 1.07, 14.07], [7.21, 13.8, 11.76], [3.0, 0.92, 10.52], [10.58, 13.93, 8.68], [4.92, 7.32, 8.85], [7.54, 1.49, 8.3], [8.93, 11.09, 9.75], [10.57, 3.95, 0.53], [1.04, 9.09, 13.92], [11.16, 0.09, 0.11], [1.38, 2.02, 5.49]]}}, "density": {"method": "The volume that VASP's r²SCAN+rVV10 gave after the learned potential's quench.", "known_error": "It was about 4% under the measured density in 32 chalcogenide glasses and films.", "g_per_cm3": 5.33}, "thermal_conductivity": {"method": "Calculated by the harmonic theory of Allen and Feldman, in r²SCAN+rVV10 without spin, by our plane-wave PAW DFT code. That relaxed the cell's atoms again at its volume, to 0.003 eV/Å, and found its force constants by perturbation theory, at 300 eV and Γ. They were interpolated to 4×4×4 wavevectors, with the long-ranged forces of the Born charges. A mode's diffusivity sums its couplings to the others by the heat flux, and we gave that sum's delta function a Gaussian's standard deviation of 0.36 meV, which is four spacings of the lower half of the modes. The modes have Bose–Einstein statistics, and the structure is frozen at every temperature. Anharmonicity, the long free paths of sound waves, any electrons' heat and a film's interfaces are left out.", "known_error": "It usually reads low, and it failed its check on changes. For about 35 chalcogenide glasses and films at room temperature, it gave a median of about 0.75 of the measured value, and 0.6 to 1.15 for eight in ten. Most bulk selenides read about 0.7, as did Ge₂Sb₂Te₅, the best-measured film, while one laboratory's films and two Te-rich glasses mostly read high. It followed the changes among bulk Ge–Ga–Se glasses, but among like tellurides it did worse than assuming none. Other temperatures are unchecked, and many such glasses soften or crystallise below 600 K.", "at_300_k_w_per_m_k": 0.158, "along_x_y_and_z_at_300_k_w_per_m_k": [0.152, 0.154, 0.167], "by_temperature_w_per_m_k": {"100 K": 0.145, "150 K": 0.152, "200 K": 0.155, "250 K": 0.157, "300 K": 0.158, "400 K": 0.158, "500 K": 0.159, "600 K": 0.159}}, "dielectric_response": {"method": "Perturbation theory in r²SCAN+rVV10 by our DFT code, on one shifted k-point, with the ions' part from the harmonic modes at Γ. One soft mode can dominate that part in a cell.", "known_error": "These weren't checked against measurements, and defect levels in a quenched cell's gap can inflate them. In 99 chalcogenide cells the electronic constant was a median 6% above that of a method in VASP, and the static one 9%. In this cell, the program warned that the k-points may be too few for this response.", "electronic_dielectric_constant": 15.4, "static_dielectric_constant": 28.9, "mean_born_charges_e": {"Ge": 2.12, "Sb": 1.31, "Se": -2.36}}, "run_times": ["r²SCAN+rVV10 relaxation, perturbation theory with a field and Allen–Feldman sums in our DFT code (102 atoms): 1,084 s on 16 vCPUs (AMD EPYC)."]}